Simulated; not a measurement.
{"material": "Rh(001) on Sr-ended SrHfO₃(010) (orthorhombic perovskite structure)", "family": "metal films on oxides and halides", "design": {"metal": "Rh(001)", "substrate": "SrHfO3(010):Sr"}, "interface": "Rh(001) on Sr-ended SrHfO₃(010) (orthorhombic perovskite structure)", "metal_structure": "fcc", "model": "A clean film on a clean face, at 0 K. It is strained to a common cell with at least six of its atoms to a layer, and never to a smaller one or a multiple of that, even where the two lattices match, so it usually meets the face at many different sites. The work of adhesion is the work to part them, or twice the metal's surface energy if that is less. The contact angle follows from it by the Young–Dupré equation.", "method": "r²SCAN+rVV10 with PAW at 450 eV, in the DFT code. The learned potential PET-MAD searched for the face's reconstruction and the film's placing, and DFT relaxed the lowest that it found, with the ceramic's lower half held and the film's outer layers rigid. There is no dipole correction. Each material's crystal and surface energy, and an insulator's band edges, were calculated once beforehand, and aren't among this design's timed runs.", "check_against_measurements": {"summary": "The work of adhesion was compared with published wetting, mostly read at second hand (Harding 1970, Ogino 1973, Li 1992, Gladkikh 2015, and others). Nearly all is of liquid drops, whose works were divided by 0.78, the median ratio of the liquids' measured tensions to the calculated surface energies. On 46 pairs, changes were 0.73 J/m² off, against 0.84 for predicting none, but changes of substrate alone were no better than predicting none, and Fe, Co and Ni on silica came out about 1 J/m² too low. So the least change is supported only for a change of metal. A single contact angle, fitted to all pairs, does better, at 0.60. Pairs that reacted in the laboratory were left out, though some are allowed here, such as Ti on MgO. The angle was not scored, and the height and the barrier are unchecked. Three pairs that were found later, on Y₂O₃ and BaTiO₃, were missed by 0.4 to 0.6 J/m², and leave those figures nearly as they are. Only 16 of the listed crystals were compared, so the rest are unchecked, as are films of Sb, Bi and compounds.", "properties": {"work of adhesion": {"bar": "missed, with an error in a change of 0.73 J/m² where at most 0.45 was allowed, and 73% of signs right where 80% were needed", "least_change_taken_as_resolved": "0.8 J/m²"}}, "failed": {"a work of adhesion's change between two substrates": "an error in a change of 0.68 J/m², against a bar of 0.45 and 0.60 for predicting no change"}}, "warnings": ["This face's ending names its highest atoms, or an ionic crystal's highest cation, which needn't make up its whole outer plane."], "work_of_adhesion_J_per_m2": 1.34, "work_to_part_J_per_m2": 1.34, "work_to_part_before_sides_relax_J_per_m2": 1.79, "work_to_part_by_PET_MAD_J_per_m2": 0.93, "given_back_as_sides_relax_J_per_m2": {"film": 0.29, "ceramic": 0.16}, "contact_angle_degrees": 124, "metal_surface_energy_J_per_m2": 3.08, "ceramic_surface_energy_mean_of_both_faces_J_per_m2": 1.52, "first_layer_above_highest_ceramic_atom_angstrom": 2.26, "first_layer_to_nearest_ceramic_atom": {"Rh–Sr": {"least_angstrom": 2.78, "mean_angstrom": 3.04, "film_atoms": 9, "film_atoms_near_the_least": 7, "near_means_within_angstrom": 0.35}, "Rh–O": {"least_angstrom": 2.12, "mean_angstrom": 2.85, "film_atoms": 9, "film_atoms_near_the_least": 4, "near_means_within_angstrom": 0.35}, "Rh–Hf": {"least_angstrom": 4.17, "mean_angstrom": 4.66, "film_atoms": 9, "film_atoms_near_the_least": 4, "near_means_within_angstrom": 0.35}}, "in_the_top_angstrom_of_a_cell_of_the_bare_face": "2 O and 2 Sr", "area_angstrom2": 66.5, "film_principal_strains": [0.0174, 0.0126], "angle_as_laid_between_film_shortest_in_plane_bond_and_face_shortest_repeat_degrees": 44.9, "k_mesh": [3, 3, 1], "electron_barrier_with_HSE06_edges_eV": 2.64, "ceramic_HSE06_gap_on_its_mesh_eV": 5.88, "barrier_range_over_the_middle_atoms_eV": 0.67, "barrier_definition": "The bulk's HSE06 conduction edge, lined up on the electrostatic potential at the slab's middle atoms, less the slab's r²SCAN+rVV10 Fermi level. The range is the span of those atoms' line-ups. That span is between single sites of a thin, relaxed slab, and isn't the mean's error. In 173 test designs the innermost atoms alone moved the mean by at most about 0.25 eV.", "bulk_HSE06_and_r2SCAN_edges_seconds_on_16_CPUs": 79, "crystals": ["SrHfO₃ is indexed in Pnma, with a = 5.781 Å, b = 8.139 Å, c = 5.754 Å, as DFT relaxed it. It started from the Materials Project's entry mp-3378, which PET-MAD relaxed first."], "structure_relaxed_by_PET_MAD": {"cell_angstrom": [[5.754, 5.781, 0.0], [-5.754, 5.781, 0.0], [0.0, 0.0, 25.245]], "elements": ["Sr", "Sr", "Sr", "Sr", "O", "O", "O", "O", "O", "O", "O", "O", "Hf", "Hf", "Hf", "Hf", "O", "O", "O", "O", "Sr", "Sr", "Sr", "Sr", "O", "O", "O", "O", "O", "O", "O", "O", "Hf", "Hf", "Hf", "Hf", "O", "O", "O", "O", "Rh", "Rh", "Rh", "Rh", "Rh", "Rh", "Rh", "Rh", "Rh", "Rh", "Rh", "Rh", "Rh", "Rh", "Rh", "Rh", "Rh", "Rh", "Rh", "Rh", "Rh", "Rh", "Rh", "Rh", "Rh", "Rh", "Rh", "Rh", "Rh", "Rh", "Rh", "Rh", "Rh", "Rh", "Rh", "Rh"], "positions_angstrom": [[-0.092, 5.855, 11.635], [0.03, 0.029, 11.581], [-2.826, 2.949, 11.657], [2.929, 2.997, 11.635], [-0.239, 2.614, 11.843], [-0.22, 8.901, 11.838], [-2.87, 5.704, 11.859], [3.294, 5.723, 11.828], [1.578, 7.361, 10.065], [1.647, 1.638, 9.923], [-4.477, 4.494, 9.856], [1.28, 4.484, 10.074], [-2.903, 5.773, 9.806], [2.876, 5.769, 9.817], [0.014, 8.681, 9.805], [0.022, 2.855, 9.816], [-1.29, 1.285, 9.473], [-1.259, 7.048, 9.638], [-1.572, 4.183, 9.63], [4.136, 4.155, 9.491], [2.909, 8.519, 7.725], [-2.844, 8.519, 7.725], [-0.032, 5.629, 7.725], [-0.032, 11.41, 7.725], [2.471, 5.868, 7.725], [-3.282, 5.868, 7.725], [0.405, 8.758, 7.725], [0.405, 2.977, 7.725], [-1.515, 4.258, 6.043], [-1.515, 10.039, 6.043], [4.392, 7.149, 6.042], [-1.362, 7.149, 6.042], [0.056, 8.648, 5.801], [0.056, 2.867, 5.801], [-2.933, 5.758, 5.801], [2.821, 5.758, 5.801], [1.328, 10.22, 5.5], [1.328, 4.439, 5.5], [1.549, 7.33, 5.503], [-4.205, 7.33, 5.503], [2.097, 11.565, 13.917], [3.867, 9.666, 14.308], [-0.001, 13.663, 13.914], [0.001, 9.469, 13.911], [1.88, 7.674, 14.274], [-2.088, 11.565, 13.912], [3.861, 13.459, 14.29], [5.757, 11.559, 14.418], [1.876, 15.45, 14.276], [1.859, 13.442, 15.923], [3.78, 11.565, 16.061], [5.752, 9.575, 16.061], [0.01, 11.556, 15.671], [1.859, 9.676, 15.928], [3.878, 7.654, 15.934], [-1.878, 9.68, 15.935], [-0.005, 7.765, 16.055], [1.984, 5.781, 16.05], [1.916, 11.562, 17.851], [3.834, 9.635, 17.851], [-0.002, 13.489, 17.851], [-0.002, 9.635, 17.851], [1.916, 7.708, 17.851], [-1.92, 11.562, 17.851], [3.834, 13.489, 17.851], [5.752, 11.562, 17.851], [1.916, 15.416, 17.851], [1.916, 13.489, 19.745], [3.834, 11.562, 19.745], [5.752, 9.635, 19.745], [-0.002, 11.562, 19.745], [1.916, 9.635, 19.745], [3.834, 7.708, 19.745], [-1.92, 9.635, 19.745], [-0.002, 7.708, 19.745], [1.916, 5.781, 19.745]]}, "structure_relaxed_by_DFT": {"cell_angstrom": [[5.754, 5.781, 0.0], [-5.754, 5.781, 0.0], [0.0, 0.0, 25.245]], "elements": ["Sr", "Sr", "Sr", "Sr", "O", "O", "O", "O", "O", "O", "O", "O", "Hf", "Hf", "Hf", "Hf", "O", "O", "O", "O", "Sr", "Sr", "Sr", "Sr", "O", "O", "O", "O", "O", "O", "O", "O", "Hf", "Hf", "Hf", "Hf", "O", "O", "O", "O", "Rh", "Rh", "Rh", "Rh", "Rh", "Rh", "Rh", "Rh", "Rh", "Rh", "Rh", "Rh", "Rh", "Rh", "Rh", "Rh", "Rh", "Rh", "Rh", "Rh", "Rh", "Rh", "Rh", "Rh", "Rh", "Rh", "Rh", "Rh", "Rh", "Rh", "Rh", "Rh", "Rh", "Rh", "Rh", "Rh"], "positions_angstrom": [[-0.11, 5.863, 11.6], [0.043, 0.035, 11.567], [-2.819, 2.948, 11.625], [2.944, 3.025, 11.604], [-0.265, 2.596, 11.828], [-0.236, 8.934, 11.821], [-2.898, 5.692, 11.851], [3.325, 5.72, 11.806], [1.561, 7.352, 10.066], [1.637, 1.636, 9.926], [-4.465, 4.486, 9.845], [1.289, 4.482, 10.08], [-2.909, 5.779, 9.787], [2.879, 5.776, 9.8], [0.014, 8.691, 9.788], [0.025, 2.86, 9.804], [-1.306, 1.307, 9.464], [-1.281, 7.072, 9.639], [-1.554, 4.209, 9.633], [4.142, 4.168, 9.475], [2.909, 8.519, 7.725], [-2.844, 8.519, 7.725], [-0.032, 5.629, 7.725], [-0.032, 11.41, 7.725], [2.471, 5.868, 7.725], [-3.282, 5.868, 7.725], [0.405, 8.758, 7.725], [0.405, 2.977, 7.725], [-1.515, 4.258, 6.043], [-1.515, 10.039, 6.043], [4.392, 7.149, 6.042], [-1.362, 7.149, 6.042], [0.056, 8.648, 5.801], [0.056, 2.867, 5.801], [-2.933, 5.758, 5.801], [2.821, 5.758, 5.801], [1.328, 10.22, 5.5], [1.328, 4.439, 5.5], [1.549, 7.33, 5.503], [-4.205, 7.33, 5.503], [2.111, 11.557, 13.895], [3.876, 9.666, 14.282], [0.006, 13.666, 13.904], [0.01, 9.45, 13.894], [1.884, 7.668, 14.253], [-2.103, 11.554, 13.902], [3.868, 13.448, 14.263], [5.764, 11.555, 14.373], [1.877, 15.442, 14.26], [1.855, 13.422, 15.881], [3.788, 11.56, 16.028], [5.759, 9.571, 16.029], [-0.0, 11.551, 15.773], [1.856, 9.683, 15.884], [3.888, 7.646, 15.894], [-1.869, 9.678, 15.893], [0.002, 7.762, 16.018], [1.991, 5.776, 16.015], [1.921, 11.557, 17.817], [3.839, 9.63, 17.817], [0.003, 13.484, 17.817], [0.003, 9.63, 17.817], [1.921, 7.703, 17.817], [-1.914, 11.557, 17.817], [3.839, 13.484, 17.817], [5.757, 11.557, 17.817], [1.921, 15.411, 17.817], [1.921, 13.484, 19.712], [3.839, 11.557, 19.712], [5.757, 9.63, 19.712], [0.003, 11.557, 19.712], [1.921, 9.63, 19.712], [3.839, 7.703, 19.712], [-1.914, 9.63, 19.712], [0.003, 7.703, 19.712], [1.921, 5.776, 19.712]]}, "run_times": ["search of a film's placings with PET-MAD (76 atoms): 77 s on 16 vCPUs (Intel Xeon).", "r²SCAN+rVV10 relaxation of a slab, 5 runs (36 to 76 atoms): 24 to 1,032 s each on 16 vCPUs (AMD EPYC, Intel Xeon).", "r²SCAN+rVV10 levels of a slab (76 atoms): 40 s on 16 vCPUs (AMD EPYC)."]}